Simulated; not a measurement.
{"title": "Selective deposition: a molecule's loss from a full layer of CF₃C₂H₄SH [3,3,3-trifluoropropanethiol] on bare W(110), by heat", "notation": "A star marks what is bound to the surface. Where an atom or a bond is called the face's, it may be the layer's.", "scope": "Only a few sorts of loss were searched, and “the by-product” is whatever leaves the layer. The molecule's going back as it came isn't among them. What a scission leaves on the metal wasn't followed further. No other isomer of what leaves was searched.", "series": [{"series": "Selective deposition: a molecule's loss from a layer of CF₃C₂H₄SH [3,3,3-trifluoropropanethiol] on each surface, by heat", "what_changes": "the surface"}, {"series": "Selective deposition: a molecule's loss from a layer of each inhibitor on bare W(110), by heat", "what_changes": "the inhibitor"}], "method": {"slab": "The slab was cut from the bulk crystal, with 4 atomic layers. The lowest 2 are held at the bulk's places. Its pattern was then repeated in a wider cell. It carries a layer of C₃H₄SF₃ from CF₃C₂H₄SH, held by S–W bonds (CF₃C₂H₄SH → C₃H₄SF₃* + ½ H₂), with 9 in the cell, or 6.1 per nm². Learned potentials proposed that packing, and it's full by our own criterion. For each sort of loss up to three molecules were tried, from the half that the potential finds better held (or the nearest pairs, for a disulfide), and the easiest is given. A weaker one may go sooner, and the last ones later. For this record DFT relaxed all but the 42 held atoms of the slab's 183 (W₈₄C₂₇H₃₆S₉F₂₇), in a periodic cell of 12.94 by 12.94 Å at 118° (1.48 nm²) that is 30 Å high.", "dft": "Plane-wave PAW DFT, with a cutoff of 570 eV (around which the plane waves fade out), a 2×2 mesh of k-points shifted from Γ by 0.5 and 0.5 of a step, Gaussian smearing of 0.2 eV and a dipole correction. Each gas is one molecule in a box, at the same cutoff. Structures were converged on r²SCAN+rVV10's own forces, to 0.03 eV/Å unless a doubt says otherwise, by our optimiser, in which a learned potential only chooses the next point. Each energy is then a single point with a search for lower electronic states, magnetic ones included. The values in optB88-vdW, rev-vdW-DF2 and RPBE are such single points on r²SCAN+rVV10's structures, and not those methods' own minima or saddles. RPBE has no dispersion term, so can put a state that dispersion binds, as it does a large adsorbed molecule, far too high.", "search_for_reactions": "The sorts of reaction were chosen by rule, from the molecule's groups and the face's sites. Each was searched with the potential PET-MAD (PET-MAD-S 1.6, learned from r²SCAN without spin), with D3(BJ) added, from many conformers at a few sites of each kind, by climbing from half-made bonds and by driving them. DFT followed the likeliest paths of the likeliest sorts, going by their tops and by how firmly their products are held. A product is its own path's unless its outcome says otherwise, and a lower one may lie at another site. A saddle has a negative curvature in DFT, and was followed down on both sides. No barrier was searched for between the layer and a path's own start. A lower path, or another reaction altogether, may exist.", "warnings": "The optimiser's points go through the program's interface for dynamics, which can warn of a trajectory's energy whenever the search jumps to an unrelated structure. A real change of electronic state at a given structure shows against its single point, and is then listed as a doubt.", "states": "All of these are r²SCAN+rVV10's, unless a key names another method. An atom's number is its place in the cell, and a bonded neighbour is any atom within about 1.3 times the sum of the covalent radii, which at a saddle can be a mere contact. Energies count from the surface before the step, with any arriving gas far away. An imaginary wavenumber is from DFT's curvature along a direction that the optimiser's model gave, so its size is a lower limit. The dipole is the whole cell's, and is positive where its positive end is on top. Lists of vibrations hold the other atoms still, and so can give a smaller imaginary one. Positions are those of the molecule and the atoms that hold it, with the vacuum along +z."}, "known_errors": ["This method's transition states missed our check against measurements: r²SCAN+rVV10 put 18 of 19, mostly of small molecules on silicon and metals, lower against the gas than experiments do, and was off by 0.38 eV on average (76% of their mean size, or 3.7 decades in a rate at 250 °C), and rev-vdW-DF2 by 0.30 eV (59%). A second check judged r²SCAN+rVV10's mean errors by pass marks that we fixed beforehand. Its measurements are mostly of small molecules, and its desorptions mostly of weakly bound ones, near 200 K. The 55 free-energy barriers to desorption from metals were 22% off, mostly too high, which passes, but is no better than guessing one value for all (rev-vdW-DF2 was 30% off, mostly too low, and misses). Without Au and Ag r²SCAN+rVV10's error is 32%, which would miss. The 31 on bare oxides and graphite were 18% off, which passes (rev-vdW-DF2 was 29% off, and misses). The 20 prefactors of desorption were 1.5 decades off, mostly too high, which only just passes, but is no better than guessing one value for all. The 16 free-energy barriers to a first reaction on metals were 26% off, mostly too low, which misses (rev-vdW-DF2 was 26% off, mostly too low, and misses). The 14 free-energy barriers to a layer's decomposition on metals were 51% off, mostly too high, which misses, and is no better than guessing one value for all (rev-vdW-DF2 was 50% off, and misses). The worst was four times too high, in a perfect layer that left its fragments no free site, and 3 more layers gave no value. The 10 chances that a precursor reacts at a collision were 4.2 decades off, too high in 8, which misses, and is no better than guessing one value for all (rev-vdW-DF2 was 4.0 decades off, too high in 8, and misses). About half of those references are our estimates from the dose that saturates a face, whereas the calculation is for its best site. The 12 chances that H₂ or CH₄ reacts at a collision with a metal were 1.6 decades off, too high in 12, which passes (rev-vdW-DF2 was 1.0 decades off, too high in 10, and passes). The 43 full layers' densities were 27% off, which misses. On metals the outcome was right for 42 of 43 molecules that react on heating, and 18 of 27 that leave whole, which misses. Another 5 of its slowest cases hadn't ended. No rate was checked for a precursor of Mo, Ru or Hf, on a native oxide, or for any precursor on a layer.", "Outside the rates, energies are electronic ones, extrapolated to no smearing, with no zero-point, thermal or entropy terms and no spin–orbit coupling. They hold for this slab and coverage, and the slab's size wasn't varied for this case.", "The layer is one small, perfect patch, and its neighbours' rearranging adds noise to every energy. A molecule beside a gap, a step or an earlier loss may go much sooner. One that has made further bonds to the face or to its neighbours, which this layer leaves out, may go much later.", "These are calculated steps on ideal slabs, and no forecast of whether or where a film grows, even where the methods agree. A rule that we built on such steps called 22 of 50 published cases of selective deposition rightly (44%), where always saying “no selectivity” gets 25."], "doubts": ["Some of these results are doubtful; see the notes after them."], "reactions": [{"sort": "S–C scission", "equation": "C₃H₄F₃S* → C₃H₄F₃* + S*", "reacting_bonds": {"where_the_path's_search_began": "with the C brought to a W atom bonded to one S and ten W, for the third molecule that was tried", "bonds_to_break": ["S146–C145"], "pairs_that_the_search_drew_together": ["C145–W65"]}, "outcome": "One saddle was found on the path. DFT relaxed another start to a lower form of the product than the path's end, and that gives the reaction energy. This path wasn't joined to it.", "values": [{"quantity": "energy of the highest saddle, from the surface before it", "eV": {"r²SCAN+rVV10": 0.5, "optB88-vdW": 0.55, "rev-vdW-DF2": 0.5, "RPBE": 0.66}, "agreement": "The slab's 3 methods with dispersion agree on the sign, and span 0.05 eV, or 10% of r²SCAN+rVV10's value. RPBE, without dispersion, has the same sign as r²SCAN+rVV10."}, {"quantity": "reaction energy with all the products on the surface, from the surface before it", "eV": {"r²SCAN+rVV10": -0.46, "optB88-vdW": -0.35, "rev-vdW-DF2": -0.43, "RPBE": 0.05}, "agreement": "The slab's 3 methods with dispersion agree on the sign, and span 0.11 eV, or 24% of r²SCAN+rVV10's value. RPBE, without dispersion, has the opposite sign to r²SCAN+rVV10."}], "states": [{"state": "the path's start", "is": "a minimum", "energy_eV": 0.0, "lengths_Å": {"S146–C145": 1.88, "C145–W65": 4.27}}, {"state": "the saddle", "is": "a saddle", "energy_eV": 0.5, "lengths_Å": {"S146–C145": 2.37, "C145–W65": 4.15}, "imaginary_wavenumber_per_cm": 199, "bonded_neighbours_Å": {"W65": "S102 2.47, 10 W at 2.68 to 3.16", "C145": "H149 1.09, H150 1.09, C144 1.51", "S146": "W68 2.36, W64 2.39, W69 2.58, W84 2.89"}, "bader_charges_e": {"W65": 0.24, "C145": -0.18, "S146": -0.82}, "work_function_eV": 5.5, "dipole_e_Å": -0.37}, {"state": "the path's end", "is": "a minimum", "energy_eV": -0.33, "lengths_Å": {"S146–C145": 2.97, "C145–W65": 3.72}, "bonded_neighbours_Å": {"W65": "S102 2.47, 10 W at 2.66 to 3.16", "C145": "H149 1.09, H150 1.10, C144 1.53, W69 2.26", "S146": "W68 2.38, W84 2.43, W64 2.43, W69 2.98"}, "bader_charges_e": {"W65": 0.23, "C145": -0.34, "S146": -0.9}, "work_function_eV": 5.51, "dipole_e_Å": -0.38, "other_bonds_since_the_reactants": "W69–C145 and W84–S146 formed, and W69–S146 parted"}, {"state": "the products together on the surface", "bonded_neighbours_Å": {"W65": "S102 2.44, 10 W at 2.69 to 3.18", "C145": "H149 1.09, H150 1.12, C144 1.53, W68 2.31, W67 2.55", "S146": "W72 2.37, W71 2.37, W67 2.44"}, "bader_charges_e": {"W65": 0.24, "C145": -0.4, "S146": -0.87}, "work_function_eV": 5.59, "dipole_e_Å": -0.45}], "vibrations_at_its_top": {"method": "r²SCAN+rVV10, harmonic, with imaginary wavenumbers written as negative", "moving_atoms": "CH2SW", "zero_point_energy_less_the_reactants_eV": -0.06, "wavenumbers_per_cm": [3163, 3074, 1422, 1055, 920, 734, 571, 378, 294, 286, 225, 166, 137, 134, -150]}, "positions_Å": {"the saddle": "W64 2.26 3.86 12.65; W65 2.14 6.56 12.67; W68 5.07 2.14 12.61; W69 4.81 4.88 12.75; W84 2.56 1.10 12.67; C144 4.72 4.08 16.92; C145 4.46 4.94 15.70; S146 3.78 3.12 14.33; H149 5.23 5.68 15.51; H150 3.46 5.37 15.67", "the products together on the surface": "W65 2.12 6.54 12.64; W67 -0.80 10.99 12.75; W68 5.03 2.15 12.71; W71 2.02 9.24 12.73; W72 1.78 12.05 12.60; C144 -0.29 13.03 15.75; C145 -1.30 12.52 14.71; S146 1.01 10.65 14.35; H149 -2.30 12.84 15.03; H150 -1.39 11.42 14.84"}}, {"sort": "loss of an alkene", "equation": "C₃H₄F₃S* → C₃H₃F₃ + SH*", "reacting_bonds": {"where_the_path's_search_began": "with a hydrogen going to an S atom bonded to one C and two W, for the second molecule that was tried", "bonds_to_form": ["H114–S113"], "bonds_to_break": ["S113–C112", "C111–H114"]}, "outcome": "Two saddles were found on the path. After that the atoms had to be dragged into the product's bonding, and fell out of it when they were let go, so the path's end is no minimum. The path's end lies 0.18 eV above saddle 1. Another proposed path has a saddle 0.46 eV lower in r²SCAN+rVV10, but was passed over, as its product was poorer or its other stages higher or not found.", "doubts": ["Some of these results are doubtful; see the notes after them."], "notes": ["Where two minima follow each other on the path, the saddle between them wasn't located. They can differ in conformation or in bonding."], "notes_on_the_results": {"doubts": ["The surface after the step isn't the equation's product, since H114–S113 parted again as it relaxed."]}}], "rates": {"about": "Rates are by transition-state theory, from each named method's energies on r²SCAN+rVV10's structures, with a value for each temperature. The spread is the range of the methods' logarithms. rev-vdW-DF2 and optB88-vdW are close kin, so their agreement shows little. Gases are ideal, with their translation, rigid rotation, symmetry number and spin. Calculated vibrations are r²SCAN+rVV10's harmonic ones, of the whole molecule and of the surface's light atoms that it engages. A small imaginary one counts as real, and any under 50 cm⁻¹ is raised to that. Estimated vibrations come from a rule of ours, which turns a gas's rigid motions into soft vibrations and is fitted to calculated ones, so their prefactors are only typical ones. On 919 calculated states, most of them outside that fit, it misses the free energy's thermal part by 12% on average (about 13-fold in a rate at 280 °C), and by far more with bulky ligands, so it's shifted to match a like calculated state where there is one. Every site is taken to cover 0.2 nm², to match the calculated one, to ignore its neighbours and to trap each molecule that strikes it while it's empty. Desorption follows from that by detailed balance. “At once” marks a constant over kT/h, about 10¹³ s⁻¹, where this theory fails and no spread is given. A reaction's rate is how fast an unreacted site is converted for good, if that were its only reaction. A product can fall back until its by-product leaves, or until a further step uses it up, which is assumed to take a second. Only the time that a site spends unreacted is counted, so a rate can exceed that step's. A layer's group that leaves as a molecule counts as lost only once it's in the gas. Tunnelling, other conformers and a weakly bound molecule's free gliding are left out, so the spread isn't the whole error. These are single steps on an ideal face, and not rates of growth.", "celsius": [150, 250, 350, 450], "reactions": [{"equation": "C₃H₄F₃S* → C₃H₄F₃* + S*", "note": "By r²SCAN+rVV10 at 150 °C its product mostly falls back, so its rate rests on the assumed further step, and would be higher if that is quicker, as when its parts move apart on the metal or one of them desorbs.", "vibrations": "calculated and estimated", "over_its_transition_state": {"log10_prefactor_per_second_at_250_C": 13.0, "arrhenius_activation_energy_eV_at_250_C": {"r²SCAN+rVV10": 0.48, "rev-vdW-DF2": 0.48, "optB88-vdW": 0.52}, "log10_rate_constant_per_second": {"r²SCAN+rVV10": [7.4, 8.4, 9.2, 9.7], "rev-vdW-DF2": [7.4, 8.4, 9.2, 9.7], "optB88-vdW": [6.8, 8.0, 8.8, 9.4], "spread": [0.6, 0.4, 0.4, 0.3]}}, "log10_reverse_rate_constant_per_second": {"r²SCAN+rVV10": [1.5, 3.8, 5.4, 6.5], "rev-vdW-DF2": [1.9, 4.1, 5.6, 6.7], "optB88-vdW": [2.3, 4.4, 5.9, 6.9], "spread": [0.8, 0.6, 0.5, 0.4]}, "log10_rate_of_first_reaching_its_product_per_site_per_second": {"r²SCAN+rVV10": [7.4, 8.4, 9.2, 9.7], "rev-vdW-DF2": [7.4, 8.4, 9.2, 9.7], "optB88-vdW": [6.8, 8.0, 8.8, 9.4], "spread": [0.6, 0.4, 0.4, 0.3]}, "log10_rate_per_site_per_second_if_it_were_the_only_reaction": {"r²SCAN+rVV10": [5.8, 4.6, 3.8, 3.2], "rev-vdW-DF2": [5.5, 4.4, 3.6, 3.0], "optB88-vdW": [4.6, 3.6, 3.0, 2.5], "spread": [1.2, 1.0, 0.8, 0.7]}}, {"equation": "C₃H₄F₃S* → C₃H₃F₃ + SH*", "note": "No path was found, so it has no rate."}]}, "notes_on_the_results": {"doubts": ["The layer is crowded, in that its weakest molecule gains 0.9 eV less than a lone one in r²SCAN+rVV10. Any one molecule's loss can relieve that, so a fast loss may only thin the layer.", "In C₃H₄F₃S* → C₃H₄F₃* + S* nothing was followed to the gas. Its products were reached by no joined path, and may still lie far above their lowest places. So the molecule may decompose nearly as fast as it crosses that top.", "The products of C₃H₄F₃S* → C₃H₄F₃* + S* were found at another of the layer's molecules than its top, and are listed with the first one's numbers."]}, "run_times": ["r²SCAN+rVV10 relaxation, with the learned potential PET-MAD choosing the steps, 2 runs (174 to 183 atoms): 248 to 1,175 s each on 16 vCPUs (AMD EPYC, Intel Xeon).", "r²SCAN+rVV10 single point, with a search for lower electronic states, 11 runs (174 to 183 atoms): 1,595 to 4,015 s each on 16 vCPUs (AMD EPYC, Intel Xeon).", "search for the step's paths with the learned potential PET-MAD and D3(BJ), 2 runs (183 atoms): 2,327 to 8,329 s each on 32 vCPUs (AMD EPYC).", "r²SCAN+rVV10 search for saddles and their ends in the DFT code, with the learned potential PET-MAD choosing the steps, 2 runs (183 atoms): 8,608 to 23,922 s each on 16 vCPUs (Intel Xeon).", "rev-vdW-DF2 single point, with a search for lower electronic states, 2 runs (183 atoms): 2,324 to 2,633 s each on 16 vCPUs (Intel Xeon).", "a run of the DFT code that needed more memory, 2 runs (183 atoms): 1,199 to 4,625 s each on 16 vCPUs (Intel Xeon).", "optB88-vdW single point, with a search for lower electronic states (183 atoms): 477 s on 32 vCPUs (Intel Xeon).", "RPBE single point, with a search for lower electronic states, 2 runs (183 atoms): 2,420 to 2,838 s each on 16 vCPUs (Intel Xeon).", "rev-vdW-DF2 single points on 2 structures in the DFT code, with a search for lower electronic states (183 atoms): 5,143 s on 16 vCPUs (Intel Xeon).", "optB88-vdW single points on 2 structures in the DFT code, with a search for lower electronic states (183 atoms): 5,094 s on 16 vCPUs (Intel Xeon).", "RPBE single points on 2 structures in the DFT code, with a search for lower electronic states (183 atoms): 2,334 s on 16 vCPUs (Intel Xeon).", "r²SCAN+rVV10 relaxation of a molecule in the DFT code, with the learned potential PET-MAD choosing the steps (9 atoms): 27 s on 8 vCPUs (AMD EPYC).", "r²SCAN+rVV10 single point of a molecule in the DFT code, with a search for lower electronic states (9 atoms): 80 s on 8 vCPUs (Intel Xeon).", "optB88-vdW single point, with a search for lower electronic states (183 atoms): 2,401 s on 16 vCPUs (Intel Xeon).", "search for the lowest product with the learned potential PET-MAD and D3(BJ) (183 atoms): 365 s on 32 vCPUs (AMD EPYC).", "rev-vdW-DF2 single point of a molecule in the DFT code, with a search for lower electronic states (9 atoms): 30 s on 8 vCPUs (Intel Xeon).", "optB88-vdW single point of a molecule in the DFT code, with a search for lower electronic states (9 atoms): 33 s on 8 vCPUs (Intel Xeon).", "RPBE single point of a molecule in the DFT code, with a search for lower electronic states (9 atoms): 17 s on 8 vCPUs (Intel Xeon).", "rev-vdW-DF2 single points on 4 structures in the DFT code, with a search for lower electronic states (183 atoms): 9,480 s on 16 vCPUs (Intel Xeon).", "optB88-vdW single points on 4 structures in the DFT code, with a search for lower electronic states (183 atoms): 1,354 s on 32 vCPUs (AMD EPYC).", "RPBE single points on 4 structures in the DFT code, with a search for lower electronic states (183 atoms): 5,260 s on 16 vCPUs (Intel Xeon).", "r²SCAN+rVV10 force constants by finite differences in the DFT code, 2 runs (183 atoms): 5,438 to 5,680 s each on 16 vCPUs (Intel Xeon)."]}